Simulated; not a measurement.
{"formula": "HfN", "space_group": "Fm-3m", "property": "dilute substitutional solute", "of": {"solute": "As"}, "method": {"name": "r²SCAN supercell, relaxed in a fixed cell and corrected for its strain", "program": "dft", "known_error": "In pure non-magnetic metals, plain r²SCAN missed 22 measured heats of solution by 0.13 eV on average and up to 0.5, 32 changes of volume by 0.6 Å³ and up to 3.8, with transition metals' the worst, and 18 bindings with a vacancy by 0.07 eV and up to 0.2, and all three heats at saturation were 0.3 to 0.7 eV too high; no compound was checked."}, "notes": ["One atom of As took the place of one of N or Hf in a supercell of 54 atoms that repeats every 9.6 Å, and the atoms were relaxed in the fixed cell. Each of two unlike sites was calculated.", "No site between the atoms was calculated. Each relaxation kept its starting symmetry, so a lower form with less would have been missed. Zero-point motion and the entropy of vibrations are left out.", "The values leave out spin–orbit coupling.", "The remaining notes are on the crystal's structure and ground state.", "A real form can lie above another if it is made at high pressure or temperature. DFT can also misrank two forms, as r²SCAN puts rutile above anatase, and hcp Co above bcc."], "caution": "Some of these results are doubtful; see the notes after them.", "structure": {"cell": {"a": 4.525}, "sites": [["Hf", "4a", 0, 0, 0], ["N", "4b", 0.5, 0.5, 0.5]], "relaxed_in": "r²SCAN", "starting_structure": "a measured one from the Crystallography Open Database"}, "values": {"replaces": "N", "heat_of_solution_from_its_element_eV": 2.02, "chemical_potential_of_the_replaced_atom_for_that_heat_from_its_element_eV": -3.23, "heat_of_solution_at_saturation_eV": 3.8, "change_of_volume_Å3_per_solute_atom": 15.6}, "ground_state": {"method": "r²SCAN", "program": "dft", "energy_above_hull_meV_per_atom": 39, "magnetic_order": "none"}, "notes_on_the_results": {"notes": ["Its heat of solution on N is 2.02 eV, counted from black As (space group Cmce, not its usual form). That is for the growth of the host that favours the solute most, with a chemical potential, counted from the element at 0 K, of −3.23 eV for N, in equilibrium with solid Hf₃N₂ from the Materials Project. It would be 5.82 eV on Hf, in the growth that favours each. So those differences aren't site preferences. In a growth in which the host is poorest in N, the As prefers the site of N to that of Hf by 4.44 eV. In a growth in which the host is poorest in Hf, the As prefers the site of N to that of Hf by 3.17 eV. At saturation the heat on N is 3.80 eV, with chemical potentials, counted from the elements at 0 K, of −1.15 eV for As and −2.60 eV for N, in equilibrium with solid HfAs from the Materials Project. The higher that is, the less dissolves.", "Relaxing moves the nearest atoms: 6 Hf by 0.19 Å outwards on average. By the cell's stress and the host's bulk modulus, each atom of As would swell the crystal by 15.6 Å³, or 135% of a mean atom's volume. For the fixed cell's strain, 0.22 eV has been taken off its energy there. For so large a misfit, larger cells changed the heats by up to 0.2 eV in our tests. No moment was put on the solute.", "The remaining notes are on the crystal's structure and ground state.", "The crystal lies 39 meV per atom above another structure of this formula, one from OQMD in space group P6_3/mmc."]}, "run_times": {"this_property": ["Choice of a supercell: 3 s on 16 vCPUs (AMD EPYC).", "r²SCAN single point, 3 runs (2 atoms, 18×18×18 k-mesh): 5 to 7 s each on 4 vCPUs (AMD EPYC), summing to 17 s.", "r²SCAN single point, 2 runs (54 atoms, 6×6×6 k-mesh): 30 s each on 16 vCPUs (AMD EPYC).", "r²SCAN relaxation in a fixed cell, 4 runs (54 atoms, 3×3×3 k-mesh): from 14 s (4 steps) to 21 s (6 steps) on 16 vCPUs (AMD EPYC), summing to 71 s.", "Together these used 37 vCPU-minutes.", "Its runs, timed or not, include those on the perfect crystal, but not any shared ones behind its elements' energies and its competing phases."]}}